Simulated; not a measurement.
{"formula": "SrBiO2Br", "space_group": "Cmcm", "property": "point defect", "of": {"defect": "Sr on Bi's site"}, "method": {"name": "HSE06 supercell at one k-point, with the atoms held where r²SCAN left them after a search in PBEsol, and corrected for its size", "program": "VASP 6.6.1, with our DFT code for the band gap and the permittivities, and pydefect 0.10.1 for the correction", "known_error": "This sort of defect wasn't checked systematically, but donors' levels deeper than 0.1 eV were 0.3 eV from measured ones on average, and anion vacancies' 0.5 eV; it binds localised holes less deeply than our study in r²SCAN, by up to 2 eV in the widest gaps."}, "notes": ["Charges from +1 to −1 were calculated, in a supercell of 60 atoms whose images lie 11.3 Å apart. There, at one mean-value k-point, away from Γ, VASP relaxed nine defect structures with PBEsol, and then, with r²SCAN, the best at each charge that the defect held. A relaxation stops, often at its first step in the second functional, once it is predicted to gain under 4 meV more in the first or 8 meV in the second, and that gain is counted. One that runs out of steps may have up to 50 meV left. The size correction (after Kumagai and Oba) uses a static permittivity of 9.1 to 16.6 by axis.", "This Sr has no valence electron left to give once the defect's charge is −1, so at +1 the further holes are on the host's atoms. Only the nearest neighbours are listed, so longer bonds may be left out.", "In such a compound of Bi, HSE06's gap may be too wide as well as too narrow, and the levels' depths err with it.", "The remaining notes are on the crystal's structure and ground state.", "With spin–orbit coupling a gap in r²SCAN is usually too narrow, so it needn't be nearer the real one than the gap without."], "caution": "Some of these results are doubtful; see the notes after them.", "structure": {"cell": {"a": 5.8, "b": 12.925, "c": 5.674}, "sites": [["Sr", "4c", 0, 0.1029, 0.25], ["Bi", "4c", 0, 0.4217, 0.25], ["O", "8e", 0.268, 0, 0], ["Br", "4c", 0, 0.7555, 0.25]], "relaxed_in": "r²SCAN", "starting_structure": "a measured one from the Crystallography Open Database"}, "values": {"host_band_gap_eV": 4.25, "stable_charges": null, "transition_levels": [{"charges": "+1/-1", "above_valence_band_eV": null, "below_conduction_band_eV": null}]}, "ground_state": {"method": "r²SCAN", "program": "our DFT code", "energy_above_hull_meV_per_atom": 0, "magnetic_order": "none"}, "notes_on_the_results": {"notes": ["VASP then ran HSE06 on four of the defect's structures and on the perfect cell, with the atoms held. Those are the states that were stable in r²SCAN or might become so, and the hybrid hasn't tested any other charge. The valence-band top is the perfect cell's highest level, moved by r²SCAN's step from its k-point to the true top, and the gap of 4.3 eV is HSE06's by our DFT code. These values leave out spin–orbit coupling, which narrows the ground state's gap by 0.23 eV.", "As the Fermi level rises through the gap, the defect's charge seems to go from +1 to −1. (+1/−1) isn't settled: at a charge of 0, the study in r²SCAN, with self-interaction taken out, traps its hole, and the hybrid binds it less than that study does, and by under 0.6 eV if at all, on a structure from that study. Whatever that state's energy, the charges +1 and −1 cross 0.58 eV above the valence-band top and 3.67 eV below the conduction-band bottom, so the acceptor level is at least that deep. The charge of +1 may not be stable at all, since the state at a charge of 0 may lie lower.", "Counting from the valence-band top, the study from r²SCAN's energies, in the same gap, has (0/−1) at 1.08 eV. That study's energy at a charge of 0 isn't plain r²SCAN's, whose self-interaction tends to spread a carrier. The trapped hole's energy is taken from its orbital, as calculated in the same structure without that carrier.", "At a charge of −1, it has 4 O at 2.40 Å and 1 Br at 3.40 Å, where Bi had 4 O at 2.20 Å. At a charge of +1, it has 4 O at 2.37 to 2.43 Å and 3 Br at 3.18 to 3.25 Å, where Bi had 4 O at 2.20 Å, and lies 0.5 Å off the site, and two O have formed a bond of 1.54 Å.", "With self-interaction taken out, the study in r²SCAN traps a hole 1.08 eV from the valence-band top, at a charge of 0. Methods can differ by half an eV or more on such a carrier, even on one structure.", "These further numbers aren't settled. A state at a charge of 0 isn't counted, since a carrier is bound less than in r²SCAN with its self-interaction taken out. If it is counted, then by HSE06's own states, at +1, 0 and −1, the metastable (0/−1) lies 0.52 eV above the valence-band top.", "No starting structure put a second hole into the first one's distortion, so a state with two may lie lower than any here, which would deepen its level or add one.", "The remaining notes are on the crystal's structure and ground state.", "Without spin–orbit coupling, a wide gap in r²SCAN of an oxide of Bi is typically within about 10% of the measured edge of absorption."]}, "run_times": {"this_property": ["Our DFT code, r²SCAN single point (10 atoms, 48 k-points): 7 s on 4 vCPUs (AMD EPYC).", "Our DFT code, HSE06 single point with band energies (10 atoms, 36 k-points, bands at 2 k-points): 43 s on 16 vCPUs (Intel Xeon).", "Our DFT code, r²SCAN single point with band energies (10 atoms, 90 k-points, bands at 4 k-points): 9 s on 4 vCPUs (Intel Xeon).", "Our DFT code, r²SCAN DFPT Γ-point phonons, permittivity and Born charges with their ground state (10 atoms, 48 k-points, further k-points of its own for the field's response): 22 s on 16 vCPUs (AMD EPYC).", "pydefect, finite-size charge corrections, 17 runs: 1 to 3 s each on 4 vCPUs, summing to 39 s.", "Its runs, timed or not, include those on the perfect crystal, and the semilocal search for the defect's structures."]}}